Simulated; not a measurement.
{"formula": "In2GaBi", "space_group": "P4/mmm", "property": "orbital make-up of the electronic states", "method": {"name": "r²SCAN+rVV10, with Löwdin's projections of the states", "program": "our DFT code", "known_error": "In our tests on 61 crystals, our DFT code and VASP agreed within 0.05 eV on a centre and 1 point on a share nine times in ten, but another choice of orbitals often changes a share by 10 to 60% of itself, and typically moves a centre by 0.1 eV, or by 0.3 for an early metal's d and 0.7 for a metal's p."}, "notes": ["Our DFT code projects the states on free atoms' orbitals, made orthogonal by Löwdin's method, and our own script averages over energy, so counts and shares are approximate.", "A shell's centre is the mean energy of the middle 80% of its filled states, over all its element's atoms, and its marks are the means around their 10% and 90% points. Its count includes its share of the bonds, so a formally empty shell has one too.", "Energies are from the Fermi level, and states are counted down to −17 eV. A shell may have gaps between its marks, so its centre is a mean and needn't be a level. Weight in a distant band can pull a mark far out, and the centre too.", "Densities of states are of both spins, and are converged to about 5%, except beside narrow peaks and in dips. Those at the Fermi level are averaged over about 0.1 eV, so beside a steep edge they take in its tail.", "The rest of the states lies in shells that aren't named, such as most elements' outer s, or in no orbital, as between the atoms.", "These states are calculated without spin–orbit coupling, which would split Bi 6p and In 5p."], "structure": {"cell": {"a": 4.509, "c": 5.063}, "sites": [["In", "2e", 0, 0.5, 0.5], ["Ga", "1a", 0, 0, 0], ["Bi", "1c", 0.5, 0.5, 0]], "relaxed_in": "r²SCAN+rVV10", "starting_structure": "a calculated one from the Alexandria database"}, "values": {"filled_shells": {"In 5s": {"electrons_per_atom": 1.4, "centre_eV": -4.48, "lower_mark_eV": -7.9, "upper_mark_eV": -0.8}, "In 5p": {"electrons_per_atom": 1.6, "centre_eV": -3.87, "lower_mark_eV": null, "upper_mark_eV": -0.7}, "Ga 4s": {"electrons_per_atom": 1.6, "centre_eV": -4.85, "lower_mark_eV": -7.9, "upper_mark_eV": -1.0}, "Ga 4p": {"electrons_per_atom": 1.6, "centre_eV": null, "lower_mark_eV": null, "upper_mark_eV": -0.6}, "Bi 6s": {"electrons_per_atom": 1.8, "centre_eV": -10.57, "lower_mark_eV": -12.1, "upper_mark_eV": -4.3}, "Bi 6p": {"electrons_per_atom": 3.0, "centre_eV": -2.98, "lower_mark_eV": -7.0, "upper_mark_eV": -0.5}}, "states_at_the_fermi_level_per_eV_per_atom": 0.48, "mean_states_per_eV_per_atom_in_ranges_from_the_fermi_level": {"−1.5 to 0 eV": 0.46, "−0.3 to 0 eV": 0.55, "0 to 0.3 eV": 0.45, "0 to 1.5 eV": 0.44}, "shares_at_the_fermi_level_percent": {"Bi 6p": 32, "In 5p": 24, "In 5s": 17, "Ga 4p": 14, "Ga 4s": 8, "Bi 6s": 2, "the rest": 3}, "states_at_the_fermi_level_per_eV_per_atom_of_its_element": {"In 5s": 0.16, "In 5p": 0.23, "Ga 4s": 0.16, "Ga 4p": 0.26, "Bi 6s": 0.037, "Bi 6p": 0.62}}, "ground_state": {"method": "r²SCAN+rVV10", "program": "our DFT code", "energy_above_hull_meV_per_atom": 132, "magnetic_order": "none"}, "notes_on_the_results": {"notes": ["Part of Ga 4p lies far down, among the s bands, which pull its lower mark down to −10.1 eV, and can pull its centre too, which comes out at −3.63 eV, so neither is given as a value.", "Part of In 5p lies far down, among the s bands, which pull its lower mark down to −9.9 eV, so that isn't given as a value.", "Within 1.5 eV of the Fermi level the density of states, per eV and atom and averaged over about 0.1 eV, is highest (0.55) at −0.20 eV. Within 1.5 eV of the Fermi level it is lowest (0.41) at −0.55 eV."]}, "run_times": {"this_property": ["Our DFT code, r²SCAN+rVV10 single point with density of states (4 atoms, 448 k-points, 2,925-point k-mesh for the density of states): 25 s on 4 vCPUs (AMD EPYC)."]}}